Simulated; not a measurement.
{"formula": "CuGaGeS4", "space_group": "I-4", "property": "Bader charges", "method": {"name": "r²SCAN, with Bader's analysis of the density", "program": "our DFT code", "known_error": "In our tests on over 100 crystals, our DFT code's and VASP's mean charges of an element differed by 0.01 e in the median, and by about 0.3 e at most, in perchlorates, where our DFT code's match a calculation with all the electrons."}, "notes": ["A Bader charge is not an oxidation state: in a salt it's usually smaller, and in an alloy it also counts how the atoms share the space.", "Our own script averages the atoms' charges, and gives any maximum of the density on a bond between two like atoms of a non-metal or metalloid to those atoms.", "The remaining notes are on the crystal's structure and ground state.", "r²SCAN puts Cu's and Ag's filled d levels too high, so such a compound's gap is typically 0.6 to 1.1 eV too narrow, and can close."], "values": {"mean_charges_e": {"Cu": 0.54, "Ga": 1.3, "Ge": 1.39, "S": -0.81}, "mean_basin_volumes_Å3": {"Cu": 13.9, "Ga": 12.4, "Ge": 13.1, "S": 25.4}}, "structure": {"cell": {"a": 5.246, "c": 10.254}, "sites": [["Cu", "2a", 0, 0, 0], ["Ga", "2c", 0, 0.5, 0.25], ["Ge", "2b", 0, 0, 0.5], ["S", "8g", 0.2367, 0.2533, 0.6278]], "relaxed_in": "r²SCAN", "starting_structure": "a calculated one, made by putting other elements into a structure from the Materials Project or the Crystallography Open Database and relaxing it with the learned potential PET-OMat"}, "ground_state": {"method": "r²SCAN", "program": "our DFT code", "energy_above_hull_meV_per_atom": 2, "magnetic_order": "none"}, "run_times": {"this_property": ["Our DFT code, r²SCAN single point with Bader charges (7 atoms, 245 k-points): 12 s on 4 vCPUs (AMD EPYC)."]}}